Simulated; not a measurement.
{"fragment": "SiF3CH3", "formula": "SiCH3F3", "face": "Ir(111)", "about": "Part of a network of reactions for the thermal atomic layer deposition of Ir on itself. The slab was cut from the crystal at rev-vdW-DF2's lattice (a = 3.859 Å), and is 11.1 Å thick, with its lowest 67% of atoms held. In rev-vdW-DF2's tests of this slab with Cl, CO and an adatom, a finer k-mesh than the energies' moved an energy of adsorption by up to 0.02 eV (1.0%), a wider cell (where the site was the same) by 0.05 eV (2.3%), and more held layers by 0.06 eV (2.9%), where the percentages are of those energies' mean size.", "method": "Plane-wave PAW DFT. rev-vdW-DF2 made the structures and vibrations, from starts that learned potentials proposed, and r²SCAN+rVV10, optB88-vdW and RPBE are single points on those structures. optB88-vdW is close kin to rev-vdW-DF2, so their agreement shows little, and RPBE has no dispersion, so it binds large fragments too weakly. A star marks what is adsorbed. Each fragment is alone in its cell on a clean face, where a film that grows is crowded and rough. Energies are electronic, with no zero-point energy unless they say so. The slab is Ir96, with its lowest 64 atoms held, in a cell of 1.03 nm² by 30 Å, with a dipole correction. Its k-mesh is 2×2 shifted for structures and 3×3 shifted for energies, which are extrapolated from a Gaussian smearing of 0.2 eV. Each energy had a search for lower electronic states. rev-vdW-DF2's also tested for a magnet, and the other methods have spin only where it found one. Free molecules and solids were relaxed in rev-vdW-DF2 too, in cells and meshes of their own, and each method has one cutoff for them and the slab. Atoms count as bonded within 1.22 times the sum of their covalent radii plus 0.1 Å, and hollows of different stacking aren't told apart. Wavenumbers are with the slab held still, so by the reduced mass the stretch of a bond to one of its atoms is too low, by up to about half where that atom is much the lighter.", "search": "The learned potential PET-MAD relaxed 112 starts, which were made by bringing the free molecule down onto the face, so a form that lies behind a barrier isn't among them. It then tried 96 changes to the lowest. Another learned potential relaxed 144 more starts. DFT relaxed 5 of the proposed structures.", "known_errors": ["Against 9 binding energies of H, O and small molecules on Ru, Rh and Ir, derived from measurements, the mean absolute error was 0.33 eV (29% of the mean size) in rev-vdW-DF2, 0.49 (43%) in r²SCAN+rVV10, 0.33 (29%) in optB88-vdW and 0.29 (25%) in RPBE. In rev-vdW-DF2, all of them were too strong. RPBE's error is mostly that of NH₃ and two alkanes, which it binds too weakly or not at all. In rev-vdW-DF2, 7 differences between them of over 0.2 eV (0.61 on average) were 25% off, and 100% had the right sign. So rev-vdW-DF2 missed our pass mark (0.2 eV and 25%, with differences under 50% off and 85% right in sign). Trends between faces are barely tested. No measured case had a halogen, a precursor or a large ligand, or was on Mo or a compound.", "A random 75 early fragments were searched again, about three times as hard and from another seed. In rev-vdW-DF2 that found a state over 0.1 eV lower (3% of a mean formation energy) in 6 of them, by at most 0.8 eV. The larger ones among them had had about 50 to 65 starts on PET-MAD, where later ones have 112."], "adsorption_energy_eV": {"reaction": "SiF3CH3(g) → SiF3CH3*", "rev-vdW-DF2": -0.29, "r²SCAN+rVV10": -0.43, "optB88-vdW": -0.39, "RPBE": 0.17, "range": "0.60 eV, 188% of their mean size (0.14 eV without RPBE)", "signs": "differ, but only by RPBE's"}, "formation_energy_eV": {"reaction": "CH4(g) + SiH4(g) + 3 HF(g) → SiF3CH3* + 4 H2(g)", "rev-vdW-DF2": -4.16, "r²SCAN+rVV10": -4.54, "optB88-vdW": -4.41, "RPBE": -3.2, "range": "1.34 eV, 33% of their mean size (0.38 eV without RPBE)", "signs": "agree"}, "desorption": {"about": "Whole, by detailed balance with an ideal gas, assuming that every collision sticks with no barrier, on 15 sites a nm². It may react sooner. The adsorbate's atoms vibrate harmonically on a rigid slab, with imaginary modes and those under 50 cm⁻¹ raised to that, which understates the entropy of what is loosely bound.", "°C": [200, 300, 400], "rev-vdW-DF2_zero_point_change_on_adsorbing_eV": 0.01, "free_energy_of_adsorption_at_10_Pa_eV": {"rev-vdW-DF2": [0.83, 1.05, 1.26], "r²SCAN+rVV10": [0.7, 0.92, 1.13], "optB88-vdW": [0.73, 0.95, 1.17]}, "log10_rate_constant_per_s": {"rev-vdW-DF2": [12.7, 13.1, 13.3], "r²SCAN+rVV10": [11.3, 11.9, 12.3], "optB88-vdW": [11.7, 12.2, 12.6], "range": [1.4, 1.2, 1.0]}, "unbound_at_this_structure_or_too_weakly_bound_for_a_rate_in": ["RPBE"]}, "in_rev-vdW-DF2": {"bonded": "no bond to the slab", "bonds_to_the_slab_Å": "none, and the nearest contact is 2.82 Å", "own_bonds_Å": {"C1–H2": 1.1, "C1–H3": 1.1, "C1–H4": 1.1, "C1–Si5": 1.83, "Si5–F6": 1.59, "Si5–F7": 1.6, "Si5–F8": 1.6}, "bader_charge_e": -0.05, "bader_charges_e": {"C1": -0.78, "H2": 0.04, "H3": 0.04, "H4": 0.04, "Si5": 3.17, "F6": -0.84, "F7": -0.86, "F8": -0.86}, "work_function_eV": {"clean": 5.75, "with_it": 5.66}, "largest_move_of_a_slab_atom_Å": 0.0, "wavenumbers_cm-1": "9i 17 28 38 41 53 118 210 211 305 314 362 668 761 768 858 915 936 1260 1388 1394 2923 3006 3039", "structure_Å": "C1 0.00 0.00 3.85; H2 -0.08 0.98 4.34; H3 0.29 0.17 2.80; H4 0.80 -0.58 4.34; Si5 -1.59 -0.90 3.93; F6 -2.05 -1.17 5.43; F7 -1.51 -2.33 3.22; F8 -2.78 -0.10 3.23"}, "run_times": ["a search for a fragment's poses with the learned potential PET-MAD (104 atoms): 657 s on 16 vCPUs (AMD EPYC).", "relaxations with a learned potential, and not DFT (104 atoms): 10 s on one shared H100.", "rev-vdW-DF2 relaxation of a slab, 6 runs (96 to 104 atoms): 58 to 659 s each on 16 vCPUs (AMD EPYC, Intel Xeon).", "rev-vdW-DF2 single point on a slab, with a search for lower electronic states, 3 runs (96 to 104 atoms): 37 to 1,147 s each on 16 vCPUs (AMD EPYC, Intel Xeon).", "r²SCAN+rVV10 single point on a slab, with a search for lower electronic states, 2 runs (96 to 104 atoms): 276 to 550 s each on 16 vCPUs (AMD EPYC, Intel Xeon).", "optB88-vdW single point on a slab, with a search for lower electronic states, 2 runs (96 to 104 atoms): 70 to 134 s each on 16 vCPUs (AMD EPYC, Intel Xeon).", "RPBE single point on a slab, with a search for lower electronic states, 2 runs (96 to 104 atoms): 52 to 272 s each on 16 vCPUs (AMD EPYC, Intel Xeon).", "rev-vdW-DF2 force constants of an adsorbate by finite differences in the DFT code, 2 runs (104 atoms): 2,435 to 4,831 s each on 16 vCPUs (Intel Xeon)."]}